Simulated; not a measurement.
{"material": "amorphous SiO₂/largely crystalline HfO₂ with an oxide layer of Ta, at 3.6×10¹⁴ cations/cm²", "family": "thinner and thicker dipole layers between amorphous silica and largely crystalline hafnia", "design": {"dopant": "Ta", "codopant": null, "share": 50, "cations": 4}, "added_cations_1e14_per_cm2": {"Ta": 3.63}, "method": "Learned potentials made this structure. NEP89 quenched the two films, and PET-MAD relaxed them, and then, with every mass set to 25 u, melted the middle of the stack at 5000 K, held it at 3200 K for 4.5 ps, cooled it to 1400 K in 9 ps and then to 100 K, and relaxed it. r²SCAN at 500 eV (PAW, Γ point, dipole correction) then relaxed it for up to 12 steps, towards 0.12 eV/Å. Atoms tagged 0 stayed where the potentials put them, and those tagged 2 moved as one body. The undoped stacks' and crystalline oxides' values were calculated beforehand in the DFT code, with the same PAW files. A threshold shift is the vacuum step of a blank, which is the same stack with a layer of HfO₂, less this stack's. The blank's layer has as many cations as this one. What HSE06 adds to the blank is taken from a blank with eight. No cell was tested for whether bonds still join the silica to the hafnia.", "check_against_measurements": "At this dose the method failed its check. With La, Al and Y, mean shifts from the blank were 0.165 V off, where predicting no shift gives 0.166, though the three came out in the measured order. From the stack with no layer, which wasn't the check's zero, they were 0.05 V off. The measured values were interpolated or scaled from other doses, and the other elements and quantities are unchecked at this one. Measured with Ta alone, in other stacks: about +0.1 V from a cap of unknown dose (Sato et al., VLSI Symposium 2008).", "limits": "There is no silicon channel, gate metal or fixed charge, and the layer was put at the interface by hand. The potentials have no explicit long-range electrostatics. PET-MAD's energies favour large dipoles more than r²SCAN's do, so it probably exaggerates differences between layers. The slab's free faces can set its gap. The melt's height is fixed by an assumed volume for each oxide, which the added thickness mostly repeats.", "note": "This is one small glass. Its step scatters from glass to glass by 0.6 to 1.2 V, depending on the layer, so only the mean of many is a prediction. A state's shares are as the DFT code divides it among the atoms, and another division would give other shares.", "zero_of_the_shifts": "The blank only adds HfO₂ to HfO₂, which should shift nothing, yet its vacuum step lies 0.21 ± 0.05 V from that of the stack with no layer, for an unknown cause. So the zero of these shifts is unsure by about that much, and those from the blank were mostly more negative than the measured ones.", "threshold_shift_of_all_cells_V": {"mean": -0.264, "standard_error": 0.068, "cells": 128, "mean_from_the_stack_with_no_layer": -0.051}, "r2SCAN": {"vacuum_step_hafnia_less_silica_eV": -1.687, "slab_gap_eV": 4.306, "highest_filled_state_shares": {"O": 0.94, "Si": 0.0, "Hf": 0.06, "Ta": 0.0}, "lowest_empty_state_shares": {"O": 0.4, "Si": 0.0, "Hf": 0.55, "Ta": 0.05}, "threshold_shift_V": -0.195, "largest_force_left_eV_per_angstrom": 0.084, "dopants": {"Ta": {"effective_coordination_number": 5.42, "oxygen_bond_angstrom": 1.957, "share_of_its_oxygens_on_Si": 0.32, "share_of_its_oxygens_on_Hf": 0.64}}, "Si_O_Si_bridges": 43, "oxygens_on_one_Si": 10, "O_O_bonds": 0}, "structure_from_the_learned_potentials": {"cell_angstrom": [10.5, 10.5, 28.0], "elements": "O O Si O O O O Si O O O Si O O O Si O Si Si O O O O O O O Si O Si Si O O O Si O O Si O Si O Si O O O O Si O O Si O Si O O O O Si O O Si O O Si Si O O Si Si O Si Si O O O Hf O Hf O Hf Hf Hf Hf Hf O O O O O Hf O O O O O O O Hf O Hf O Hf O Hf O O Hf O Hf O Hf O O O Hf O O O O Hf O O O O O Hf O Hf Hf O O O Hf O Hf O O O O Hf O Hf O O O O O Ta Ta O Ta Ta O O O O O O O O", "tags": "01110110011110011111010011011001010100000110011000001100011110110000110111122212122222121112121122212221112212111122212212121121121111112222212111111111111111", "positions_angstrom": [[8.967, 6.445, 8.133], [10.436, 9.415, 12.272], [1.417, 1.803, 10.683], [5.212, 6.666, 9.703], [9.405, 0.626, 8.019], [9.245, 6.861, 12.102], [9.261, 4.917, 10.316], [9.169, 3.607, 6.264], [5.308, 5.463, 5.305], [5.922, 10.343, 14.243], [7.903, 9.1, 12.502], [7.864, 7.645, 11.805], [4.093, 7.753, 11.681], [7.286, 8.563, 7.897], [1.901, 3.538, 7.546], [1.254, 9.127, 13.16], [8.814, 0.302, 10.762], [2.001, 4.322, 8.926], [9.753, 10.452, 9.445], [3.056, 9.334, 9.68], [4.008, 9.13, 7.386], [3.563, 4.761, 9.139], [6.119, 5.39, 7.738], [0.86, 5.498, 8.806], [2.931, 1.326, 10.699], [8.916, 0.822, 13.51], [3.455, 10.267, 8.381], [8.482, 4.694, 13.07], [3.638, 9.23, 11.203], [6.698, 5.622, 6.186], [3.082, 10.198, 5.224], [0.652, 0.637, 9.868], [2.336, 0.606, 7.557], [9.044, 10.226, 12.278], [7.866, 4.524, 5.839], [1.135, 10.179, 14.36], [9.377, 0.523, 6.392], [7.292, 7.122, 5.83], [1.704, 3.716, 5.943], [3.676, 7.601, 5.09], [1.979, 0.696, 5.962], [2.505, 9.578, 12.274], [6.481, 6.934, 12.232], [3.804, 6.419, 7.27], [4.608, 0.813, 8.904], [4.773, 3.542, 12.026], [4.864, 10.334, 11.317], [8.884, 2.026, 5.94], [8.414, 7.812, 8.807], [9.402, 3.874, 7.849], [4.685, 5.792, 8.461], [0.396, 0.261, 5.815], [1.432, 3.279, 10.007], [3.225, 3.247, 12.358], [2.661, 4.949, 5.38], [9.754, 5.168, 8.754], [0.123, 4.007, 5.582], [0.876, 2.026, 12.182], [9.46, 1.71, 14.798], [4.827, 5.105, 11.738], [7.69, 7.648, 10.208], [7.172, 8.71, 6.263], [9.502, 5.251, 11.913], [5.238, 2.573, 10.788], [8.358, 9.813, 5.894], [4.127, 9.036, 5.769], [3.829, 6.07, 5.687], [2.122, 2.226, 5.386], [5.174, 6.61, 11.326], [4.503, 1.185, 10.46], [5.762, 9.239, 5.597], [9.674, 8.848, 9.113], [0.489, 4.781, 12.366], [9.189, 4.701, 14.95], [1.467, 9.946, 17.195], [3.781, 9.424, 21.375], [0.279, 5.543, 22.855], [2.028, 1.588, 22.478], [5.036, 9.023, 15.407], [7.276, 4.18, 21.385], [5.254, 5.923, 18.883], [2.029, 6.84, 22.483], [9.019, 5.591, 20.904], [7.281, 7.988, 22.91], [9.017, 0.34, 20.892], [0.279, 7.986, 22.906], [3.769, 10.168, 19.21], [0.278, 4.177, 21.38], [5.825, 9.732, 17.179], [9.002, 7.161, 17.346], [2.572, 1.814, 17.405], [5.532, 8.31, 21.094], [6.704, 7.833, 15.878], [2.028, 5.59, 20.9], [6.876, 7.092, 18.713], [0.163, 8.362, 17.686], [7.276, 2.735, 22.908], [7.278, 9.426, 21.375], [9.025, 3.064, 21.092], [9.144, 5.563, 18.736], [9.028, 8.31, 21.091], [0.278, 9.425, 21.377], [7.273, 0.293, 22.85], [3.666, 6.995, 18.819], [6.929, 3.322, 17.459], [0.255, 9.62, 19.313], [9.024, 1.59, 22.478], [5.527, 3.064, 21.094], [1.863, 0.549, 18.833], [5.53, 5.592, 20.902], [3.572, 10.406, 15.572], [0.281, 6.97, 19.112], [3.818, 3.419, 17.271], [7.564, 1.606, 18.236], [3.78, 0.29, 22.848], [2.03, 3.061, 21.089], [0.279, 2.734, 22.901], [9.14, 0.558, 18.809], [5.526, 0.341, 20.89], [3.779, 7.985, 22.906], [0.263, 4.502, 19.135], [2.029, 8.311, 21.091], [7.348, 4.392, 19.216], [5.53, 6.839, 22.488], [5.383, 2.572, 16.022], [6.251, 1.732, 14.506], [5.526, 1.586, 22.478], [8.512, 4.524, 16.901], [3.635, 4.386, 19.178], [0.27, 0.293, 22.848], [5.576, 0.445, 18.805], [0.211, 1.669, 18.925], [2.003, 5.844, 18.647], [0.163, 5.809, 15.199], [5.73, 3.048, 13.213], [2.541, 4.928, 16.842], [7.275, 5.544, 22.866], [9.027, 6.841, 22.487], [3.775, 2.733, 22.908], [3.779, 4.177, 21.382], [2.026, 0.338, 20.895], [5.153, 2.337, 18.475], [3.778, 5.543, 22.857], [8.979, 9.638, 17.294], [10.252, 3.098, 14.372], [7.42, 8.416, 17.483], [1.908, 0.722, 15.71], [1.413, 7.672, 13.826], [1.623, 3.485, 13.304], [2.128, 6.488, 15.174], [2.543, 4.994, 14.134], [2.222, 2.373, 14.795], [3.771, 7.447, 15.188], [10.344, 1.133, 15.971], [1.596, 7.206, 16.945], [5.461, 4.787, 17.257], [8.015, 2.368, 15.342], [7.289, 9.695, 19.262]]}, "structure_after_r2SCAN": {"cell_angstrom": [10.5, 10.5, 28.0], "elements": "O O Si O O O O Si O O O Si O O O Si O Si Si O O O O O O O Si O Si Si O O O Si O O Si O Si O Si O O O O Si O O Si O Si O O O O Si O O Si O O Si Si O O Si Si O Si Si O O O Hf O Hf O Hf Hf Hf Hf Hf O O O O O Hf O O O O O O O Hf O Hf O Hf O Hf O O Hf O Hf O Hf O O O Hf O O O O Hf O O O O O Hf O Hf Hf O O O Hf O Hf O O O O Hf O Hf O O O O O Ta Ta O Ta Ta O O O O O O O O", "tags": "01110110011110011111010011011001010100000110011000001100011110110000110111122212122222121112121122212221112212111122212212121121121111112222212111111111111111", "positions_angstrom": [[8.967, 6.445, 8.133], [10.33, 9.464, 12.24], [1.359, 1.829, 10.716], [5.183, 6.685, 9.697], [9.405, 0.626, 8.019], [9.184, 6.866, 12.112], [9.234, 4.927, 10.31], [9.169, 3.607, 6.264], [5.308, 5.463, 5.305], [5.529, 10.447, 14.381], [7.798, 9.094, 12.481], [7.803, 7.633, 11.791], [4.059, 7.77, 11.679], [7.286, 8.563, 7.897], [1.901, 3.538, 7.546], [1.106, 9.143, 13.169], [8.7, 0.278, 10.685], [1.995, 4.321, 8.928], [9.724, 10.447, 9.438], [3.016, 9.357, 9.686], [4.008, 9.13, 7.386], [3.56, 4.756, 9.131], [6.119, 5.39, 7.738], [0.86, 5.498, 8.806], [2.871, 1.337, 10.728], [8.774, 0.866, 13.369], [3.455, 10.267, 8.381], [8.34, 4.704, 13.033], [3.564, 9.237, 11.222], [6.698, 5.622, 6.186], [3.082, 10.198, 5.224], [0.592, 0.657, 9.916], [2.336, 0.606, 7.557], [8.915, 10.231, 12.205], [7.866, 4.524, 5.839], [1.066, 10.222, 14.354], [9.377, 0.523, 6.392], [7.292, 7.122, 5.83], [1.704, 3.716, 5.943], [3.676, 7.601, 5.09], [1.979, 0.696, 5.962], [2.407, 9.493, 12.303], [6.436, 6.891, 12.21], [3.804, 6.419, 7.27], [4.608, 0.813, 8.904], [4.627, 3.58, 12.068], [4.776, 10.352, 11.351], [8.884, 2.026, 5.94], [8.414, 7.812, 8.807], [9.402, 3.874, 7.849], [4.685, 5.792, 8.461], [0.396, 0.261, 5.815], [1.409, 3.293, 10.018], [3.093, 3.316, 12.483], [2.661, 4.949, 5.38], [9.754, 5.168, 8.754], [0.123, 4.007, 5.582], [0.811, 2.044, 12.22], [9.199, 1.734, 14.675], [4.696, 5.13, 11.729], [7.668, 7.647, 10.196], [7.172, 8.71, 6.263], [9.415, 5.257, 11.918], [5.125, 2.596, 10.854], [8.358, 9.813, 5.894], [4.127, 9.036, 5.769], [3.829, 6.07, 5.687], [2.122, 2.226, 5.386], [5.114, 6.614, 11.315], [4.439, 1.195, 10.469], [5.762, 9.239, 5.597], [9.678, 8.839, 9.114], [0.39, 4.775, 12.381], [8.808, 4.639, 14.973], [0.984, 10.032, 17.318], [3.195, 9.557, 21.511], [-0.307, 5.676, 22.991], [1.442, 1.721, 22.614], [4.603, 9.114, 15.519], [6.69, 4.313, 21.521], [4.662, 6.048, 19.024], [1.443, 6.973, 22.619], [8.433, 5.724, 21.039], [6.695, 8.121, 23.046], [8.43, 0.473, 21.028], [-0.308, 8.119, 23.042], [3.197, 10.275, 19.354], [-0.308, 4.31, 21.516], [5.312, 9.788, 17.334], [8.476, 7.262, 17.491], [2.041, 1.922, 17.561], [4.945, 8.443, 21.23], [6.26, 7.96, 15.986], [1.442, 5.722, 21.036], [6.306, 7.201, 18.847], [-0.358, 8.468, 17.805], [6.69, 2.868, 23.044], [6.692, 9.559, 21.511], [8.439, 3.197, 21.227], [8.596, 5.68, 18.852], [8.442, 8.443, 21.227], [-0.309, 9.558, 21.513], [6.687, 0.426, 22.985], [3.076, 7.118, 18.963], [6.403, 3.493, 17.636], [-0.308, 9.735, 19.439], [8.438, 1.722, 22.613], [4.941, 3.196, 21.23], [1.284, 0.667, 18.956], [4.944, 5.725, 21.038], [3.242, 10.529, 15.874], [-0.253, 7.084, 19.238], [3.305, 3.502, 17.322], [7.011, 1.71, 18.283], [3.194, 0.423, 22.984], [1.444, 3.194, 21.224], [-0.307, 2.866, 23.037], [8.55, 0.66, 18.949], [4.94, 0.474, 21.026], [3.193, 8.118, 23.042], [-0.312, 4.61, 19.274], [1.443, 8.444, 21.227], [6.792, 4.53, 19.359], [4.944, 6.972, 22.624], [5.02, 2.73, 16.118], [5.9, 1.829, 14.639], [4.94, 1.719, 22.614], [8.006, 4.583, 16.974], [3.072, 4.5, 19.302], [-0.316, 0.426, 22.984], [4.99, 0.542, 18.922], [-0.381, 1.769, 18.989], [1.449, 5.931, 18.766], [-0.265, 5.798, 15.228], [5.569, 3.139, 13.291], [2.021, 5.024, 16.971], [6.689, 5.676, 23.001], [8.441, 6.974, 22.623], [3.189, 2.866, 23.044], [3.193, 4.31, 21.518], [1.44, 0.471, 21.031], [4.59, 2.434, 18.576], [3.192, 5.676, 22.993], [8.448, 9.754, 17.428], [10.031, 3.13, 14.369], [6.898, 8.52, 17.63], [1.539, 0.775, 15.829], [1.09, 7.688, 13.87], [1.454, 3.508, 13.397], [1.695, 6.537, 15.3], [2.241, 5.043, 14.31], [2.004, 2.443, 14.972], [3.309, 7.549, 15.388], [10.004, 1.079, 15.864], [1.028, 7.279, 17.026], [4.899, 4.915, 17.405], [7.764, 2.397, 15.193], [6.726, 9.82, 19.402]]}, "run_times": ["melt and quench of 2 cells with the learned potential PET-MAD, 64 runs (158 atoms): 1,997 to 5,531 s each on 4 vCPUs (AMD EPYC, Intel Xeon).", "r²SCAN relaxation, 128 runs (158 atoms): 118 to 1,079 s each on 16 vCPUs (AMD EPYC, Intel Xeon).", "HSE06 single point, 4 runs (158 atoms): 459 to 984 s each on 16 vCPUs (AMD EPYC, Intel Xeon)."]}